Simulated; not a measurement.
{"formula": "ScRhSi2", "space_group": "Pnma", "property": "surface energy and work function", "of": {"face": "(0 0 1)", "termination": "Sc, with Si at 0.23 Å beneath it as cut"}, "method": {"name": "r²SCAN on a slab", "program": "dft", "known_error": "In our r²SCAN tests, work functions were 0.2 eV too low on average and up to 0.7 (37 faces of 16 crystals), and five elements' mean surface energies within 21% of measurement; compounds' are untested."}, "notes": ["The surface stress is rough: in our test on one face of a metal, it went from 0.8 to 1.9 N/m with the mesh and the thickness.", "The cut breaks 23.6 Sc–Si (2.76 to 2.81 Å), 15.8 Sc–Rh (3.11 Å), 7.9 Rh–Si (2.45 Å) and 7.9 Sc–Sc (3.41 Å) bonds per nm², for the two new faces together.", "The slab is bare and stoichiometric. A learned potential (PET-OMat) chose its cut and starting positions, from which r²SCAN relaxed it. A reconstruction may have been missed, and no other thickness was tried."], "values": {"surface_energy_J_per_m2": 1.99, "work_function_eV": 3.49, "tensile_surface_stress_averaged_over_directions_N_per_m": 2.0, "outer_atoms_move_out_from_slab_middle_A": {"Sc": -0.11}}, "structure": {"cell": {"a": 6.308, "b": 4.025, "c": 9.52}, "sites": [["Sc", "4c", 0.239, 0.25, 0.3179], ["Rh", "4c", 0.0838, 0.25, 0.5991], ["Si", "4c", 0.2324, 0.25, 0.0284], ["Si", "4c", 0.4556, 0.25, 0.6579]], "relaxed_in": "r²SCAN", "starting_structure": "a measured one from the Crystallography Open Database", "slab": {"atoms": 32, "thickness_A": 19.0, "surface_cell": {"a": 4.03, "b": 6.31, "gamma": 90.0}}}, "ground_state": {"method": "r²SCAN", "program": "dft", "energy_above_hull_meV_per_atom": 0, "magnetic_order": "none"}, "run_times": {"this_property": ["The learned potential PET-OMat, first guess at the structure, which DFT may not use (16 atoms): 13 s on 4 vCPUs (AMD EPYC).", "The learned potential PET-OMat, screening and relaxations of candidate slabs, 4 runs (at most 112 atoms): from 53 s (1 face) to 3.5 min (13 faces) on 16 vCPUs, summing to 6.5 min.", "r²SCAN relaxation in a fixed cell, 3 runs (32 atoms, cell with vacuum): from 30 s (36 k-points, 6 steps) to 59 s (54 k-points, 7 steps) on 16 vCPUs (AMD EPYC), summing to 2.3 min.", "r²SCAN single point, 6 runs: from 18 s (16 atoms, 882 k-points) to 49 s (32 atoms, 84 k-points, cell with vacuum) on 16 vCPUs (AMD EPYC), summing to 3.3 min.", "Together these used 3.2 vCPU-hours.", "These runs were for 3 cuts of its faces together."]}}